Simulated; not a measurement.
{"film": "amorphous InGaZnO₄", "defect": "one H in an oxygen vacancy", "method": "Plane-wave PAW DFT in VASP 6.6.1, with the potentials In_d, Ga_d_GW, Zn, O and H, at 450 eV, in a periodic amorphous cell of about 72 metal atoms, made self-consistent at the one k-point (¼, ¼, ¼). Each run begins with a rough one in PBEsol, which in a charged cell gives a BRMIX warning, as it starts from neutral atoms. Every run is a single point at a structure that r²SCAN relaxed in our DFT code, in a cell that a learned potential had quenched. A defect's structure is a minimum from a search about one site. It needn't be the lowest there, nor its charge the stable one. The cell has one defect for about 100 O, and a uniform background cancels any charge. Its O are matched to the perfect film's by the least movement, which also names any vacant site, and a distance from the defect is from the nearest of that site and its H. r²SCAN and LAK are meta-GGAs, and HSE06 is a screened hybrid. A quadrupole coupling, as NMR sees it, is C_Q = eQV_zz/h, where V_zz is the largest principal value in size of the electric field gradient at the nucleus, with the atoms at rest and no spin. η is that tensor's asymmetry, from 0 to 1, and near 1 the sign of C_Q means little. Q is 2.85783 for ²H, −25.58 for ¹⁷O, 772 for ¹¹⁵In, 107 for ⁷¹Ga and 122 for ⁶⁷Zn, in mb (Pyykkö, Mol. Phys. 116, 1328, 2018), the last good to 8%. The cores are frozen, so their polarisation is left out. The atoms described are any H, any hydroxyl's O, the nearest metal to any H on metal and, where electrons are trapped, the nearby metal or pair of metals whose spheres gain most s electrons in r²SCAN. Beside an H, those must also match the metals that hold the electrons in our DFT code. If that leaves no O or no metal, the most changed one is added, which is that within 4 Å whose 1s level the defect moves most, up or down. In, Ga and Zn count as bonded to O within 2.65, 2.35 and 2.5 Å, and to H within 2.45, 2.2 and 2.25, and H to O within 1.3.", "film's_making": "The film is modelled by 8 cubic, periodic and stoichiometric cells of 168 atoms, with no surface and no hydrogen of their own. A learned potential cooled each from a melt, at 10 K/ps from 1,900 to 700 K, at no pressure. r²SCAN relaxed the cells to zero pressure, though a cube keeps a shear stress of about 1 GPa, and aged them: it put a vacancy (neutral, and +2) or a proton at each O, or a hydride beside each metal atom, relaxed, undid that and relaxed again, and kept any form that was over 0.04 eV lower with no O–O or metal–metal bond. A wider search can still find lower ones. A sputtered or ALD film isn't made so, and its structure may differ.", "known_errors": "Against PySCF's r²SCAN with all electrons in 11 small molecules, the gradients at In, Ga and Zn were on average 10 to 12% too small with the usual potentials, and 2 to 4% with semicore ones, which free the next s and p shells. With either they were about 4% too small at O, and 3% too large at H. In four cells of amorphous InGaZnO₄, semicore potentials raised In's by 10%, Ga's by 9% and Zn's by 4%. No value here is corrected for that. In five defects' cells with the usual potentials, a cutoff of 600 eV or four k-points moved an element's in r²SCAN by under 1% on average. No larger cell was tried, and no second code has repeated a film.", "lab_check": "Against seven measured couplings of Zn, Ga and O in crystalline oxides and hydroxides, r²SCAN's median miss was 20%, which misses our bar of 15%, LAK's 20% and HSE06's 18%. r²SCAN's were 20 to 26% too small at three Ga, 43% at the one Zn, and up to 17% too large at three O. With semicore potentials, which we tried afterwards, its median miss was 18%. We found none at In or H, or in a film.", "series": "Quadrupole couplings: single H atoms in oxygen vacancies in amorphous InGaZnO₄", "cell": {"name": "cell 7, site 105, from a later search", "atoms_with_no_defect": "In24 Ga24 Zn24 O96", "side_Å": 12.85, "film's_density_g/cm³": 5.84}, "charge": "−1", "hydrogen_is": "H on metal", "metals_about_the_vacant_site_in_the_perfect_film": "In2Zn", "atoms_within_4_Å_of_the_defect_or_described_below,_by_their_numbers_in_this_cell,_xyz_in_Å": "the vacant site: -0.03 -0.99 1.17; H 167: 0.00 0.00 0.00; Ga 29: 0.81 0.33 -1.42; In 20: -0.71 -2.36 2.04; Zn 48: -1.72 0.20 0.40; In 5: 0.89 0.04 2.41; O 149: -1.94 -2.01 0.21; O 84: -0.42 -0.89 -2.23; O 120: -0.79 1.34 1.94; O 162: 2.01 1.20 0.96; O 132: 2.35 -0.65 -1.05; O 143: 0.61 2.19 -1.38; O 101: 0.68 -3.12 -0.31; O 124: -2.18 0.95 -1.31; Zn 57: 0.12 2.63 0.68; Ga 28: -0.77 -2.39 -1.19; Zn 52: 2.53 -2.45 -0.06; O 163: 2.16 -1.35 3.61; O 78: -2.38 -1.93 3.49; O 119: 0.49 -3.91 2.93; Ga 25: 3.53 0.34 0.22; O 109: -3.40 0.16 1.32; Ga 24: -2.04 0.09 -2.95; O 157: 1.71 0.36 -3.41; O 138: -1.50 3.54 0.05; In 19: -1.69 2.89 -1.93; O 73: 3.85 -1.24 1.15", "about_this_form": ["This form is a minimum in r²SCAN, but not in HSE06. Relaxing it in HSE06 in our DFT code led to another structure, with a move of 0.5 Å. All values here, HSE06's included, are at r²SCAN's structure.", "In r²SCAN this form's highest filled level lies over the conduction edge or within 0.3 eV of it, so in a larger cell the band may take its electrons.", "Its H is bonded as at charge +1, and metals nearby trap the two further electrons. Except in Ga-rich films with no In, such forms nearly always lie over their site's form at +1 in HSE06, even with the Fermi level at the conduction edge."], "nuclei": [{"nucleus": "²H of atom 167", "is": "an H on metal", "neighbours_(and_how_many_O_each_metal_has)": "Ga at 1.66 Å (4 O), Zn at 1.77 Å (4 O); nearest O at 2.43 and 2.48 Å", "C_Q_MHz": {"r²SCAN": 0.062, "LAK": 0.064, "HSE06": 0.065}, "η": {"r²SCAN": 0.28, "LAK": 0.28, "HSE06": 0.28}}, {"nucleus": "¹⁷O of atom 157", "is": "the most changed O within 4 Å", "neighbours_(and_how_many_O_each_metal_has)": "Zn at 2.01 Å (4 O), In at 2.12 Å (5 O), In at 2.15 Å (5 O), Ga at 2.19 Å (4 O)", "from_the_defect_Å": 3.83, "in_the_perfect_film": "Ga at 1.93 Å (4 O), Zn at 2.05 Å (4 O), In at 2.13 Å (5 O), In at 2.20 Å (5 O)", "moved_from_there_Å": 0.09, "in_the_perfect_film_in_r²SCAN": {"C_Q_MHz": 2.69, "η": 0.26}, "C_Q_MHz": {"r²SCAN": 2.68, "LAK": 2.52, "HSE06": 2.84}, "η": {"r²SCAN": 0.2, "LAK": 0.24, "HSE06": 0.15}}, {"nucleus": "⁷¹Ga of atom 29", "is": "the nearest metal to an H on metal", "neighbours": "O at 1.86, 1.87, 1.91 and 2.19 Å; H at 1.66 Å; nearest metal Zn at 3.03 Å", "from_the_defect_Å": 1.66, "in_the_perfect_film": "O at 1.83, 1.83, 1.86 and 1.93 Å; nearest metal Zn at 2.88 Å", "moved_from_there_Å": 0.34, "in_the_perfect_film_in_r²SCAN": {"C_Q_MHz": 21.5, "η": 0.94}, "C_Q_MHz": {"r²SCAN": 10.1, "LAK": 10.2, "HSE06": 10.5}, "η": {"r²SCAN": 0.94, "LAK": 0.93, "HSE06": 0.97}}, {"nucleus": "¹¹⁵In of atom 20", "is": "a metal with a share of the trapped electrons", "neighbours": "O at 2.16, 2.24, 2.25 and 2.54 Å; nearest metal In at 2.90 Å", "from_the_defect_Å": 1.76, "in_the_perfect_film": "O at 2.06, 2.10, 2.15, 2.20 and 2.26 Å; nearest metal Zn at 3.02 Å", "moved_from_there_Å": 0.46, "s_electrons_gained_in_r²SCAN": 0.14, "in_the_perfect_film_in_r²SCAN": {"C_Q_MHz": 260, "η": 0.9}, "C_Q_MHz": {"r²SCAN": 200, "LAK": 208, "HSE06": 214}, "η": {"r²SCAN": 0.47, "LAK": 0.52, "HSE06": 0.49}}, {"nucleus": "¹¹⁵In of atom 5", "is": "a metal with a share of the trapped electrons", "neighbours": "O at 2.17, 2.18, 2.23 and 2.28 Å; nearest metal In at 2.90 Å", "from_the_defect_Å": 1.86, "in_the_perfect_film": "O at 2.06, 2.12, 2.14, 2.14 and 2.17 Å; nearest metal Zn at 3.09 Å", "moved_from_there_Å": 0.29, "s_electrons_gained_in_r²SCAN": 0.09, "in_the_perfect_film_in_r²SCAN": {"C_Q_MHz": 272, "η": 0.47}, "C_Q_MHz": {"r²SCAN": 309, "LAK": 310, "HSE06": 325}, "η": {"r²SCAN": 0.48, "LAK": 0.53, "HSE06": 0.49}}], "other_atoms_within_4_Å": {"columns": "the atom (and its neighbours), its distance from the defect in Å, C_Q in MHz in the perfect film in r²SCAN, the same here in r²SCAN, LAK and HSE06, and η here in r²SCAN", "rows": ["Zn 48 (4 O and 1 H, was 5 O) 1.77 21.5 23.0 23.5 23.4 0.71", "O 149 (InGaZn2) 2.37 3.86 2.95 2.81 3.03 0.41", "O 84 (Ga3Zn) 2.43 3.91 3.63 3.54 3.69 0.78", "O 120 (In2Zn2) 2.48 3.49 -2.74 -2.59 -3.01 0.60", "O 162 (In2GaZn) 2.53 -2.61 2.97 2.87 2.97 0.69", "O 132 (InGa2Zn) 2.65 -2.45 -1.94 -1.85 -1.98 0.46", "O 143 (InGa2Zn) 2.66 4.33 3.55 -3.31 -3.70 1.00", "O 101 (InGaZn) 2.69 3.89 3.87 3.57 4.11 0.35", "O 124 (InGaZn) 2.72 4.26 4.27 4.00 4.40 0.36", "Zn 57 (5 O) 2.72 13.4 11.9 12.2 12.2 0.87", "Ga 28 (4 O) 2.78 7.2 -8.8 -8.7 -9.2 0.73", "Zn 52 (5 O) 3.20 24.7 24.8 25.5 24.9 0.18", "O 163 (In3Zn) 3.30 -2.50 2.10 1.98 2.13 0.85", "O 78 (InGaZn2) 3.43 -2.61 -1.92 -1.84 -2.03 0.88", "O 119 (InGaZn2) 3.46 3.18 2.61 2.40 2.70 0.73", "Ga 25 (5 O) 3.56 14.5 13.9 13.9 14.5 0.74", "O 109 (GaZn2, was InGaZn2) 3.56 -3.68 3.34 3.16 3.50 0.96", "Ga 24 (5 O) 3.59 16.3 17.2 17.3 18.0 0.98", "O 138 (In2Zn) 3.84 4.74 4.80 4.41 5.06 0.63", "In 19 (6 O) 3.87 311 323 320 339 0.14", "O 73 (In2GaZn) 3.89 -2.95 -2.87 -2.71 -3.04 0.62"]}, "run_times": ["r²SCAN ground state, with core levels and field gradients, in VASP, 2 runs (168 atoms): 541 to 671 s each on 16 vCPUs (AMD EPYC, Intel Xeon).", "LAK ground state, with core levels and field gradients, in VASP (168 atoms): 623 s on 16 vCPUs (Intel Xeon).", "HSE06 ground state, with core levels and field gradients, in VASP (168 atoms): 2,963 s on 16 vCPUs (Intel Xeon)."]}